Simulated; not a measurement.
{"formula": "La5Mg4Ag4", "space_group": "I4/m", "property": "relaxed structure and formation energy", "method": {"name": "r²SCAN", "program": "dft", "known_error": "On alloys and other crystals with few anions or none in our tests, it missed measured formation enthalpies by 0.05 eV per atom and volumes by 1.5% on average. Its competing phases and elements may have used any of our builds. Put on one zero, their energies agreed within 0.13 meV per atom in nine of ten, but about one magnetic run in fifty ended in another state."}, "notes": ["A learned potential took the relaxation's first steps, and DFT finished it. No distortion of lower symmetry was looked for, except any that an order of spins or orbitals brings, so the crystal may be unstable against one.", "The hull is built from a list of measured and predicted phases of these elements, in the same method. Most of those were relaxed by a learned potential and then loosely by DFT, which in a few left the potential's cell as it was.", "In our tests the cohesive energies of 22 transition metals missed by 0.4 eV per atom on average, and a compound carries its elements' errors in proportion.", "The states at the Fermi level are averaged over about 0.1 eV.", "A label such as La1 counts that element's sites, in the structure's order.", "The formation energy is relative to double hcp La, hcp Mg and fcc Ag.", "Our list of phases has no other structure of this formula, so none was compared."], "values": {"formation_energy_eV_per_atom": -0.201, "energy_above_hull_meV_per_atom": 47, "cohesive_energy_eV_per_atom": 3.12, "band_gap_eV": 0.0, "states_at_fermi_level_per_eV_per_atom": 1.01, "unenhanced_sommerfeld_coefficient_mJ_per_K2_per_mol_of_atoms": 2.38, "density_g_per_cm3": 5.74, "volume_Å3_per_atom": 27.24, "magnetic_order": "none", "dimensions_of_bonding": 3, "is_polar": false, "nearest_neighbours_Å": {"Mg–Ag": 2.77, "La–Ag": 3.1}, "neighbours": {"La1": "4 Ag at 3.21 Å and 8 La at 3.79 Å [cuboctahedron]", "La2": "5 Ag (1 at 3.10, 2 at 3.38 and 2 at 3.41 Å), 4 Mg (1 at 3.42, 2 at 3.57 and 1 at 3.61 Å) and 6 La (2 at 3.79, 2 at 3.99 and 2 at 4.11 Å)", "Mg": "3 Ag (1 at 2.77 and 2 at 2.98 Å), 5 Mg (1 at 3.09 and 4 at 3.28 Å) and 4 La (1 at 3.42, 2 at 3.57 and 1 at 3.61 Å)", "Ag": "3 Mg (1 at 2.77 and 2 at 2.98 Å) and 6 La at 3.10 to 3.41 Å"}, "lowest_mixture_of_other_formulas": [{"formula": "LaMgAg", "space_group": "P-62m", "share_of_atoms": 0.877, "formation_energy_eV_per_atom": -0.268, "structure_is_from": "the Materials Project"}, {"formula": "La4Mg", "space_group": "I4/mmm", "share_of_atoms": 0.077, "formation_energy_eV_per_atom": -0.065, "structure_is_from": "the Materials Project"}, {"formula": "La2Ag", "space_group": "Pnma", "share_of_atoms": 0.046, "formation_energy_eV_per_atom": -0.181, "structure_is_by_analogy": true}], "energy_above_that_mixture_meV_per_atom": 47}, "structure": {"cell": {"a": 12.041, "c": 4.884}, "sites": [["La", "2a", 0, 0, 0], ["La", "8h", 0.2949, 0.3732, 0], ["Mg", "8h", 0.1005, 0.5798, 0], ["Ag", "8h", 0.0637, 0.2592, 0]], "relaxed_in": "r²SCAN", "before_relaxation": {"source": "a calculated one from the Alexandria database", "space_group": "I4/m", "cell": {"a": 12.11, "c": 4.85}, "sites": [["La", "2a", 0, 0, 0], ["La", "8h", 0.297, 0.3733, 0], ["Mg", "8h", 0.1023, 0.5802, 0], ["Ag", "8h", 0.0639, 0.2589, 0]]}}, "notes_on_the_results": {"notes": ["No lower state came from starting with parallel or opposed spins."]}, "run_times": {"relaxation_and_ground_state": ["The learned potential PET-MAD, first guess at the structure, which DFT may not use (13 atoms): 14 s on 4 vCPUs (Intel Xeon).", "r²SCAN single point, 6 runs (13 atoms): from 11 s (80 k-points, light settings) to 49 s (24 k-points, spin-polarised) on 4 vCPUs (AMD EPYC), summing to 3.0 min.", "r²SCAN single point, 5 runs: from 13 s (13 atoms, 320 k-points) to 50 s (13 atoms, 80 k-points, spin-polarised, light settings) on 16 vCPUs (AMD EPYC), summing to 2.0 min.", "r²SCAN relaxation (13 atoms, 135 k-points, 6 steps): 18 s on 16 vCPUs (AMD EPYC).", "r²SCAN single point with band energies (13 atoms, 160 k-points, bands at 101 k-points): 20 s on 16 vCPUs (AMD EPYC).", "Together these used 56 vCPU-minutes."]}}